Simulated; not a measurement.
{"formula": "Sc3ZrCu4", "space_group": "P4/mmm", "property": "surface energy and work function", "of": {"face": "(1 0 0)", "terminations": ["Sc3Zr, with 4 Cu at 1.62 Å beneath it as cut", "4 Cu, with Sc3Zr at 1.62 Å beneath it as cut"]}, "method": {"name": "r²SCAN on a slab", "program": "dft", "known_error": "In our r²SCAN tests on four faces of Fe and Ni, work functions were 0.25 to 1.0 eV too low, and Fe's mean surface energy matched measurement; other magnets' are untested."}, "notes": ["The slab was started in the crystal's magnetic order, and no other was tried at the face.", "The surface stress is rough: in our test on one face of a metal, it went from 0.8 to 1.9 N/m with the mesh and the thickness.", "The moments are sizes, for each element's outermost atoms, however deep those lie. Each is within a sphere whose radius is about 0.4 of its atom's shortest bond, so a change in that bond at the face changes the value by that alone.", "The slab's two sides differ, so its energy and stress are their means, and any pair of numbers is in the order of the terminations.", "The slab is bare and stoichiometric. A learned potential (PET-OMat) chose its cut and starting positions, from which r²SCAN relaxed it, with its middle held. A reconstruction may have been missed, and no other thickness was tried.", "The remaining notes are on the crystal's structure and ground state.", "r²SCAN can give a metal moments that are too large, or that the real one lacks, and can choose the wrong order."], "caution": "The crystal's structure or ground state is in some doubt; see the notes after the results.", "values": {"mean_surface_energy_J_per_m2": 1.76, "work_function_eV": [3.55, 4.28], "mean_tensile_surface_stress_averaged_over_directions_N_per_m": 1.2, "outer_atoms_move_out_from_slab_middle_A": [{"Sc": {"least": -0.15, "greatest": -0.02}, "Zr": -0.2}, {"Cu": -0.07}], "moment_within_spheres_of_topmost_atoms_μB": [{"Zr": 0.75}, {"Zr": 0.24}], "their_moment_within_spheres_in_the_crystal_μB": [{"Zr": 0.38}, {"Zr": 0.38}]}, "structure": {"cell": {"a": 3.235, "c": 13.03}, "sites": [["Sc", "1a", 0, 0, 0], ["Sc", "2g", 0, 0, 0.2481], ["Zr", "1b", 0, 0, 0.5], ["Cu", "2h", 0.5, 0.5, 0.1237], ["Cu", "2h", 0.5, 0.5, 0.3717]], "relaxed_in": "r²SCAN", "starting_structure": "a calculated one from the Alexandria database", "slab": {"atoms": 32, "thickness_A": 12.9, "surface_cell": {"a": 3.23, "b": 13.03, "gamma": 90.0}}}, "ground_state": {"method": "r²SCAN", "program": "dft", "energy_above_hull_meV_per_atom": 17, "magnetic_order": "ferromagnetic", "kind_of_order_is_decided_in_this_method": false}, "notes_on_the_results": {"notes": ["The cut breaks 28.5 Sc–Cu (2.80 Å), 9.5 Cu–Cu (3.23 Å), 9.5 Zr–Cu (2.83 Å), 7.1 Sc–Sc (3.23 Å) and 2.4 Zr–Zr (3.23 Å) bonds per nm², for the two new faces together.", "Another cut of this face gives 1.75 J/m², as the mean of its two sides.", "The remaining notes are on the crystal's structure and ground state.", "The magnetic order is undecided, since the lowest states are too close to rank with confidence."]}, "run_times": {"this_property": ["The learned potential PET-OMat, first guess at the structure, which DFT may not use (8 atoms): 8 s on 4 vCPUs (AMD EPYC).", "The learned potential PET-OMat, screening and relaxations of candidate slabs, 3 runs (at most 96 atoms): from 35 s (1 face) to 3.4 min (15 faces) on 16 vCPUs (AMD EPYC), summing to 4.8 min.", "r²SCAN relaxation in a fixed cell, 5 runs (spin-polarised, cell with vacuum): from 38 s (8 atoms, 144 k-points, 4 steps) to 5.4 min (32 atoms, 36 k-points, 6 steps) on 16 vCPUs (Intel Xeon), summing to 13 min.", "r²SCAN single point, 6 runs (spin-polarised): from 15 s (8 atoms, 1,445 k-points) to 4.0 min (32 atoms, 85 k-points, cell with vacuum) on 16 vCPUs, summing to 12 min.", "r²SCAN single point, 2 runs (8 atoms, 289 k-points, spin-polarised, cell with vacuum): 1.8 to 2.5 min each on 4 vCPUs (Intel Xeon).", "Together these used 8.3 vCPU-hours.", "These runs were for 5 cuts of its faces together."]}}